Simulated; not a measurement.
{"fragment": "SiH3CH3", "formula": "SiCH6", "covered_by": "Br*, 12 in the cell, or 8.8 a nm²", "face": "C54-TiSi₂(111)", "about": "Part of a network of reactions for the thermal atomic layer deposition of TiSi2 on itself. The slab was cut from the crystal at rev-vdW-DF2's lattice (a = 4.805, b = 8.267, c = 8.541 Å), and is 6.9 Å thick, with its lowest 42% of atoms held and Si outermost. In rev-vdW-DF2 it had the lowest surface energy of 26 endings of 9 low-index faces that aren't polar, each in its smallest cell, at chemical potentials midway between those of the film's equilibria with its two neighbouring solids. In rev-vdW-DF2's tests of this slab with Cl, CO and an adatom, a finer k-mesh than the energies' moved an energy of adsorption by up to 0.01 eV (1.1%), a wider cell (where the site was the same) by 0.006 eV (0.5%), and more held layers by 0.04 eV (3.5%), where the percentages are of those energies' mean size. The film is taken to be this form of the crystal, though it may grow in another, or be amorphous.", "method": "Plane-wave PAW DFT in our DFT code. rev-vdW-DF2 made the structures and vibrations, from starts that learned potentials proposed, and r²SCAN+rVV10, optB88-vdW and RPBE are single points on those structures. optB88-vdW is close kin to rev-vdW-DF2, so their agreement shows little. RPBE has no dispersion, so it binds large fragments too weakly, to the slab and to each other. A star marks what is adsorbed. Energies are electronic, with no zero-point energy unless they say so. PET-MAD ran with D3 dispersion. The slab is Ti24Si48, with its lowest 30 atoms held, in a cell of 1.36 nm² by 27.5 Å, with a dipole correction. Its k-mesh is 2×2 shifted for structures and 3×3 for energies, which are extrapolated from a Gaussian smearing of 0.2 eV. Each energy had a search for lower electronic states. rev-vdW-DF2's also tested for a magnet, and the other methods have spin only where it found one. In a bond or a structure the slab's atoms are marked (s) and the layer's (l), and z is from the slab's highest atom under the layer alone. Atoms count as bonded within 1.22 times the sum of their covalent radii plus 0.1 Å, and hollows of different stacking aren't told apart. Wavenumbers are with the slab held still, so by the reduced mass the stretch of a bond to one of its atoms is too low, by up to about half where that atom is much the lighter. The layer is held still too, so the stretch of a heavy atom's bond to one of its light atoms can be several times too low. The layer's copies are spectators, and whatever the equation names is added to them. Every structure has that same count, which stay whole on the slab but are arranged anew, and its energy is taken against the layer alone, as its own search arranged it, which needn't be the lowest way. What is added can squeeze the spectators into the rest of a small cell, which can cost more than on a wide face at this coverage. Only a metal atom that is added, bare or in a complex, may bond to spectators, and not if one of its ligands is their like. Any other bond to one counts as another species, and so as another step. Whether such a layer would form, or last at a process's temperature, isn't tested here.", "the_layer_alone_in_rev-vdW-DF2": {"copies_by_their_bonds": {"Br to 1 Si and 1 Ti": 5, "Br to 1 Si": 4, "Br to 1 Si and 2 Ti": 2, "Br to 2 Si and 1 Ti": 1}, "it_rebuilds_the_face": "It moves atoms of the slab by up to about 1.8 Å."}, "known_errors": ["Against 9 binding energies of H, O and small molecules on Ru, Rh and Ir, derived from measurements, the mean absolute error was 0.33 eV (29% of the mean size) in rev-vdW-DF2, 0.49 (43%) in r²SCAN+rVV10, 0.33 (29%) in optB88-vdW and 0.29 (25%) in RPBE. In rev-vdW-DF2, all of them were too strong. RPBE's error is mostly that of NH₃ and two alkanes, which it binds too weakly or not at all. In rev-vdW-DF2, 7 differences between them of over 0.2 eV (0.61 on average) were 25% off, and 100% had the right sign. So rev-vdW-DF2 missed our pass mark (0.2 eV and 25%, with differences under 50% off and 85% right in sign). Trends between faces are barely tested. No measured case had a halogen, a precursor or a large ligand, or was on Mo or a compound.", "That check is of clean faces. Among spectators only two values were checked, water's binding among O on Ru and CO's barrier to burning among O on Rh (with 0.44 of a layer, against the measured 0.5), and the mean absolute error was 0.18 eV (20% of the mean size) in rev-vdW-DF2, 0.33 (37%) in r²SCAN+rVV10, 0.18 (21%) in optB88-vdW and 0.27 (30%) in RPBE. These are too few for a pass.", "A lower arrangement may exist. A fragment that is no step's reactant has seldom had such a start.", "Of 161 random states and tops on covered faces, a search twice as long from another seed found one lower by over 0.1 eV for 29 (18%), by 1.12 eV at most, and only a higher one for 25. It found one for 1 of the 2 that had none.", "In 14 random cases with no spin in the narrower cells, VASP's r²SCAN+rVV10 gave the saddles' heights over their two ends within 0.008 eV of this program's on average (1.0% of their mean size), and 0.04 eV at worst."], "search": "The learned potential PET-MAD relaxed 112 starts, and then 96 changes to the lowest. The starts brought the free molecule down onto the layer or into a hole in it, or took its poses from the clean face, so a lower form may lie behind a barrier. Some were set aside, as one of the slab's atoms left its site (13 starts); two spectators came within bonding distance (2 starts); a spectator rose out of contact with the slab (1 start). Another learned potential relaxed the lowest again. DFT relaxed 6 of the proposed structures.", "reaction": "SiH3CH3(g) → SiH3CH3*", "its_energy_eV": {"covered": {"rev-vdW-DF2": -0.27, "r²SCAN+rVV10": -0.27, "optB88-vdW": -0.36, "RPBE": 0.13, "range": "0.49 eV, 190% of their mean size (0.09 eV without RPBE)", "signs": "differ, but only by RPBE's"}, "clean": {"rev-vdW-DF2": -0.43, "r²SCAN+rVV10": -0.45, "optB88-vdW": -0.43, "RPBE": 0.19}}, "rise_from_the_clean_face_eV": {"rev-vdW-DF2": 0.16, "r²SCAN+rVV10": 0.18, "optB88-vdW": 0.06, "RPBE": -0.06, "range": "0.24 eV, 209% of their mean size (0.12 eV without RPBE)", "signs": "differ, but only by RPBE's"}, "in_rev-vdW-DF2": {"bonded": "it lies clear of the slab", "bonded_on_the_clean_face": "Si to 1 Ti; H to 1 Ti", "bonds_to_the_slab_Å": "none, and the nearest contact is 4.56 Å", "own_bonds_Å": {"C1–H2": 1.1, "C1–H3": 1.1, "C1–H4": 1.1, "C1–Si5": 1.88, "Si5–H6": 1.5, "Si5–H7": 1.49, "Si5–H8": 1.5}, "bader_charge_e": -0.01, "bader_charges_e": {"C1": -0.71, "H2": 0.01, "H3": 0.02, "H4": 0.01, "Si5": 2.66, "H6": -0.67, "H7": -0.67, "H8": -0.66}, "work_function_eV": {"the_layer_alone": 5.2, "with_it": 5.24}, "wavenumbers_cm-1": "28 36 57 59 69 76 195 505 509 683 853 857 912 927 932 1240 1405 1408 2137 2149 2157 2949 3023 3029", "to_the_nearest_spectators_Å": ["H2–Br(l) 3.04", "H6–Br(l) 3.22", "H2–Br(l) 3.44"], "structure_Å": "C1 0.00 0.00 4.06; H2 -0.02 -0.25 2.98; H3 -0.70 -0.68 4.56; H4 -0.37 1.03 4.17; Si5 1.73 -0.18 4.76; H6 2.67 0.78 4.11; H7 1.74 0.08 6.23; H8 2.26 -1.56 4.52; Br(l) -0.60 0.35 0.06; Br(l) 1.83 2.99 1.93; Br(l) 0.66 -3.42 1.85"}, "notes": ["SiH3CH3* is bound differently on the clean face (Si to 1 Ti; H to 1 Ti), so the two faces' values are of unlike states."], "doubts": ["Some of these results are doubtful; see the notes after them."], "notes_on_the_results": {"doubts": ["SiH3CH3*, with the layer, moves an atom of the slab by about 1.75 Å, so it doesn't simply lie on the face as that was cut.", "In rev-vdW-DF2 1 of 6 starts of SiH3CH3* didn't stay as they were. The lowest of those moved an atom of the surface by 2.5 Å, 0.14 eV below the given state, which may be short-lived.", "The layer itself may not last. In rev-vdW-DF2 a structure of it in which one of the slab's atoms left its site lay 0.65 eV lower, and was set aside."]}, "run_times": ["a search for a fragment's layers with the learned potential PET-MAD (96 atoms): 2,700 s on 16 vCPUs (AMD EPYC).", "anneals by molecular dynamics, and relaxations with a learned potential, and not DFT (84 atoms): 110 s on one shared H100.", "relaxations with a learned potential, and not DFT, 2 runs (84 to 92 atoms): 1 to 3 s each on one shared H100.", "rev-vdW-DF2 relaxation of a slab in our DFT code, 10 runs (84 to 92 atoms): 79 to 410 s each on 16 vCPUs (AMD EPYC, Intel Xeon).", "rev-vdW-DF2 single point on a slab in our DFT code, with a search for lower electronic states, 4 runs (84 to 92 atoms): 42 to 469 s each on 16 vCPUs (AMD EPYC, Intel Xeon).", "a search for a fragment's poses with the learned potential PET-MAD (80 atoms): 201 s on 16 vCPUs (AMD EPYC).", "a search for a fragment's poses among spectators with the learned potential PET-MAD (92 atoms): 1,407 s on 16 vCPUs (Intel Xeon).", "r²SCAN+rVV10 single point on a slab in our DFT code, with a search for lower electronic states, 2 runs (84 to 92 atoms): 192 to 465 s each on 16 vCPUs (AMD EPYC, Intel Xeon).", "optB88-vdW single point on a slab in our DFT code, with a search for lower electronic states, 2 runs (84 to 92 atoms): 57 to 71 s each on 16 vCPUs (AMD EPYC, Intel Xeon).", "RPBE single point on a slab in our DFT code, with a search for lower electronic states, 2 runs (84 to 92 atoms): 35 to 55 s each on 16 vCPUs (AMD EPYC, Intel Xeon).", "rev-vdW-DF2 force constants of an adsorbate by finite differences in our DFT code, 2 runs (92 atoms): 358 to 640 s each on 16 vCPUs (Intel Xeon)."]}